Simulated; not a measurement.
{"formula": "La4BiTeS2", "space_group": "Imma", "property": "band gap", "method": {"name": "HSE06, without phonons or spin–orbit coupling", "program": "dft", "known_error": "In our tests HSE06 closed several narrow gaps, of up to 0.3 eV, and an optical one of 0.75 eV. A zero can also be false where the real crystal has a lower symmetry."}, "notes": ["The calculation keeps the crystal's symmetry, so it could miss a gap that needs orbitals or charges to order, or atoms to pair."], "values": {"band_gap_eV": 0.0, "band_gap_with_spin_orbit_eV": null}, "structure": {"cell": {"a": 8.736, "b": 8.817, "c": 12.419}, "sites": [["La", "8h", 0, 0.0231, 0.7395], ["La", "8i", 0.229, 0.25, 0.5116], ["Bi", "4a", 0, 0, 0], ["Te", "4c", 0.25, 0.25, 0.25], ["S", "4b", 0, 0, 0.5], ["S", "4d", 0.25, 0.25, 0.75]], "relaxed_in": "r²SCAN+rVV10", "starting_structure": "a calculated one from the Alexandria database"}, "ground_state": {"method": "r²SCAN+rVV10", "program": "dft", "energy_above_hull_meV_per_atom": 45, "band_gap_eV": 0.0, "band_gap_with_spin_orbit_eV": 0.0, "magnetic_order": "none"}, "notes_on_the_results": {"notes": ["HSE06 with spin–orbit coupling wasn't run, since so plain a metal would have no gap with it either."]}, "run_times": {"this_property": ["HSE06 single point with band energies (16 atoms, 3×3×3 k-mesh, bands at 10 k-points): 2.2 min on 16 vCPUs (Intel Xeon)."]}}